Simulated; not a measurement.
{"formula": "HfTiO4", "space_group": "I4_1/a", "property": "point defect", "of": {"defect": "interstitial Ti"}, "method": {"name": "HSE06 supercell at one k-point, with the atoms held where r²SCAN left them after a search in PBEsol, and corrected for its size", "program": "VASP 6.6.1, with our DFT code for the band gap and the permittivities, and pydefect 0.10.1 for the correction"}, "notes": ["Charges from +4 to 0 were calculated, in a supercell of 96 atoms whose images lie 9.9 Å apart. There, at one mean-value k-point, away from Γ, VASP relaxed 15 defect structures with PBEsol, and then, with r²SCAN, the best at each charge that the defect held. A relaxation stops, often at its first step in the second functional, once it is predicted to gain under 4 meV more in the first or 8 meV in the second, and that gain is counted. One that runs out of steps may have up to 50 meV left. The size correction (after Kumagai and Oba) uses a static permittivity of 16 to 34 by axis.", "Each charge's spin was chosen at a k-point that splits degenerate levels, and in PBEsol unless another came close there, so a higher one may be the true one. Only its likeliest places were calculated, so a lower one may have been missed. Only the nearest neighbours are listed, so longer bonds may be left out.", "The remaining notes are on the crystal's structure and ground state.", "In a wide-gap oxide of Ti, V, Nb, Ta, Mo or W, the gap in r²SCAN is typically 0 to 15% below the measured edge of absorption, by our tests."], "caution": "Some of these results are doubtful; see the notes after them.", "values": {"host_band_gap_eV": 4.97, "stable_charges": [4, 3, 2, 1, 0], "further_charges_may_be_stable": true, "transition_levels": [{"charges": "+4/+3", "above_valence_band_eV": 3.18, "below_conduction_band_eV": 1.78}, {"charges": "+3/+2", "above_valence_band_eV": 3.39, "below_conduction_band_eV": 1.58}, {"charges": "+2/+1", "above_valence_band_eV": 3.76, "below_conduction_band_eV": 1.2}, {"charges": "+1/0", "above_valence_band_eV": 4.53, "below_conduction_band_eV": 0.44}]}, "structure": {"origin_choice": 2, "cell": {"a": 4.944, "c": 10.421}, "sites": [["Hf", "4a", 0, 0.25, 0.125], ["Ti", "4b", 0, 0.25, 0.625], ["O", "16f", 0.1862, 0.0172, 0.2885]], "relaxed_in": "r²SCAN", "starting_structure": "a calculated one from the Alexandria database"}, "ground_state": {"method": "r²SCAN", "program": "our DFT code", "energy_above_hull_meV_per_atom": 19, "magnetic_order": "none"}, "notes_on_the_results": {"notes": ["VASP then ran HSE06 on five of the defect's structures and on the perfect cell, with the atoms held. Those are the states that were stable in r²SCAN or might become so, with any other spin that lay lowest in PBEsol but that neither of the two could hold, and the hybrid hasn't tested any other charge. The valence-band top is the perfect cell's highest level, moved by r²SCAN's step from its k-point to the true top, and the gap of 5.0 eV is HSE06's by our DFT code. These values leave out spin–orbit coupling, which hardly changes the ground state's gap.", "As the Fermi level rises through the gap, the defect's charge goes from +4 to +3, then +2, then +1, then 0. (+4/+3) lies 3.18 eV above the valence-band top and 1.78 eV below the conduction-band bottom. (+3/+2) lies 3.39 eV above the valence-band top and 1.58 eV below the conduction-band bottom. (+2/+1) lies 3.76 eV above the valence-band top and 1.20 eV below the conduction-band bottom. (+1/0) lies 4.53 eV above the valence-band top and 0.44 eV below the conduction-band bottom. No negative state was found to be stable in the gap.", "Counting from the valence-band top, the study from r²SCAN's energies, in the same gap, has (+4/+3) at 3.19 eV; (+3/+2) at 3.40 eV; (+2/+1) at 3.80 eV; (+1/0) at 4.15 eV.", "At a charge of +4, it has 6 O at 1.81 to 2.03 Å, and one Ti atom has moved 1.0 Å away from it. At a charge of +3, with one unpaired electron and 83% of the atoms' spin on two Ti, it has 6 O at 1.86 to 2.07 Å, and one Ti atom has moved 0.8 Å away from it. At a charge of +2, with two unpaired electrons and 75% of the atoms' spin on two Ti, it has 6 O at 1.92 to 2.06 Å. At a charge of +1, with one unpaired electron and 88% of the atoms' spin on three Ti, it has 6 O at 1.92 to 2.09 Å. At a charge of 0, it has 6 O at 2.00 to 2.08 Å.", "At a charge of +1, HSE06 leaves a force of 0.7 eV/Å, net of any in the perfect cell, on an atom, so that state might gain up to some tenths of an eV by relaxing.", "Where Ti has a partly filled d or f shell, its levels are less sure, since its structures and spins come from semilocal functionals, and a hybrid too can misplace such a shell. No run was made at a negative charge, since the search stops where PBEsol shows no level of the defect's own for more electrons, so such a state isn't ruled out.", "The charge +3 is stable by only 0.10 eV, which is within this method's error, so it may not be stable at all. In such a compound of Ti, HSE06's gap may be too wide as well as too narrow, and the levels' depths err with it."], "on_the_method": {"known_error": "This sort of defect wasn't checked systematically, but donors' levels deeper than 0.1 eV were 0.3 eV from measured ones on average, and anion vacancies' 0.5 eV."}}, "run_times": {"this_property": ["Our DFT code, r²SCAN single point (12 atoms, 75 k-points): 7 s on 4 vCPUs (Intel Xeon).", "Our DFT code, HSE06 single point with band energies (12 atoms, 4×4×4 k-mesh, bands at 3 k-points): 39 s on 16 vCPUs (AMD EPYC).", "Our DFT code, r²SCAN single point with band energies (12 atoms, 147 k-points, bands at 4 k-points): 9 s on 4 vCPUs (AMD EPYC).", "Our DFT code, r²SCAN DFPT Γ-point phonons, permittivity and Born charges with their ground state (12 atoms, 75 k-points, further k-points of its own for the field's response): 19 s on 16 vCPUs (AMD EPYC).", "pydefect, finite-size charge corrections, 21 runs: 2 to 5 s each on 4 vCPUs, summing to 68 s.", "Its runs, timed or not, include those on the perfect crystal, and the semilocal search for the defect's structures."]}}